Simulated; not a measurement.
{"title": "Sb in place of N, by its depth in GaN(10-10)", "sort": "surface segregation", "process": "epitaxy on GaN from the vapour, or its doping, pretreatment or contamination", "equation": "Sb (deep) + N (shallow) → Sb (shallow) + N (deep)", "surface": "GaN(10-10): the unreconstructed m-plane. It is clean.", "series": [{"series": "surface segregation, as the dopant changes (its sublattice: anion sites; crystal: GaN; face: (10-10); cover: none)", "what_changes": "the dopant", "here": "Sb"}, {"series": "surface segregation, as the face changes (dopant: Sb; its sublattice: anion sites; crystal: GaN; cover: none)", "what_changes": "the face", "here": "(10-10)"}, {"series": "surface segregation, as the crystal changes (dopant: Sb; its sublattice: anion sites; face: (10-10); cover: none)", "what_changes": "the crystal", "here": "GaN"}], "method": {"slab": "The slab has 10 atomic layers, and was built at the bulk's r²SCAN+rVV10 lattice constants. Its lowest two layers are held, as is the underside's ending of H. The top's reconstruction and cover were chosen, and weren't tested against others. The dopant was relaxed from the lattice's sites. No other form, such as an interstitial, was searched for. For this record DFT relaxed all but the 48 held atoms of the slab's 176 (Ga₈₀SbN₇₉H₁₆), in a periodic cell of 12.71 by 10.35 Å at 90° (1.32 nm²) that is 25 Å high.", "dft": "Plane-wave PAW DFT in our DFT code, with a cutoff of 510 eV (around which the plane waves fade out), a 2×2 mesh of k-points shifted from Γ by 0.5 and 0.5 of a step, Gaussian smearing of 0.02 eV and a dipole correction. Structures were converged on r²SCAN+rVV10's own forces, to 0.03 eV/Å unless a doubt says otherwise, by our optimiser, in which a learned potential only chooses the next point. Each energy is then a single point with a search for lower electronic states, magnetic ones included. The values in HSE06-D3(BJ), rev-vdW-DF2, RPBE and ωB97M-V are such single points on r²SCAN+rVV10's structures, and not those methods' own minima or saddles. RPBE has no dispersion term, so can put a state that dispersion binds, as it does a large adsorbed molecule, far too high.", "search": "Each slab was relaxed by DFT from the built lattice, with no search for rebuilt forms, so a lower form may exist."}, "known_errors": ["This sort of step missed our check against measurements. Against 6 measured segregation enthalpies on Si(001) and Ge(001), r²SCAN+rVV10 was off by 0.29 eV on average (53% of their mean size), and too low in 4. On the same structures the error was 0.30 eV (53%) in HSE06-D3(BJ), 0.26 eV (47%) in rev-vdW-DF2, 0.28 eV (51%) in RPBE. Of 9 differences over 0.3 eV between those cases, r²SCAN+rVV10 had the right sign in 8, and was off by 0.39 eV (72%) on average. The references are all one laboratory's, from growth that may not have reached equilibrium, and no compound was checked.", "On our structures, mostly of non-metals, VASP's single points repeated 133 of r²SCAN+rVV10's barriers to 0.008 eV on average (1% of their mean size), and 159 reaction energies to 0.012 eV (1%). A finer k-mesh moved such values by under 0.01 eV on average (under 1%), and by 0.17 eV at most.", "Segregation energies can depend more on the k-mesh than that average, where the dopant gives a carrier. A dopant can also give its carrier to the surface's own states, and its energy then needn't have levelled off by the deep reference's layer.", "Energies are electronic ones, extrapolated to no smearing, with no zero-point, thermal or entropy terms and no spin–orbit coupling. They hold for this slab and coverage, and the slab's size wasn't varied for this case."], "doubts": ["Some of these results are doubtful; see the notes after them."], "values": [{"quantity": "segregation energy to the top atomic layer", "definition": "The neutral slab's energy with the Sb atom there, less that with it in the sixth atomic layer, so it's negative where the shallower site is favoured. There is one Sb atom to 132 Å² of the face, so neither state is the dilute bulk's.", "eV": {"r²SCAN+rVV10": -5.51, "HSE06-D3(BJ)": -5.22, "rev-vdW-DF2": -5.41, "RPBE": -5.58, "ωB97M-V": -5.47}, "agreement": "The slab's 4 methods with dispersion agree on the sign, and span 0.29 eV, or 5% of r²SCAN+rVV10's value. RPBE, without dispersion, has the same sign as r²SCAN+rVV10."}, {"quantity": "segregation energy to the second atomic layer", "definition": "As for the value before, at this site.", "eV": {"r²SCAN+rVV10": -3.65, "HSE06-D3(BJ)": -3.22, "rev-vdW-DF2": -3.77, "RPBE": -4.09}, "agreement": "The slab's 3 methods with dispersion agree on the sign, and span 0.55 eV, or 15% of r²SCAN+rVV10's value. RPBE, without dispersion, has the same sign as r²SCAN+rVV10."}, {"quantity": "segregation energy to the third atomic layer", "definition": "As for the value before, at this site.", "eV": {"r²SCAN+rVV10": -0.65, "HSE06-D3(BJ)": -0.61, "rev-vdW-DF2": -0.74, "RPBE": -0.9, "ωB97M-V": -0.62}, "agreement": "The slab's 4 methods with dispersion agree on the sign, and span 0.13 eV, or 20% of r²SCAN+rVV10's value. RPBE, without dispersion, has the same sign as r²SCAN+rVV10."}, {"quantity": "segregation energy to the fourth atomic layer", "definition": "As for the value before, at this site.", "eV": {"r²SCAN+rVV10": -0.22, "HSE06-D3(BJ)": -0.18, "rev-vdW-DF2": -0.23, "RPBE": -0.23, "ωB97M-V": -0.16}, "agreement": "The slab's 4 methods with dispersion agree on the sign, and span 0.07 eV, or 32% of r²SCAN+rVV10's value. RPBE, without dispersion, has the same sign as r²SCAN+rVV10."}], "states": {"about": "All of these are r²SCAN+rVV10's, unless a key names another method. An atom's number is its place in the cell, and a bonded neighbour is any atom within about 1.3 times the sum of the covalent radii, which at a saddle can be a mere contact. A slab's gap and edges are those of the whole thin slab at its k-points, surface states and underside included, so they aren't the material's own. Those points omit Γ, so they can overstate even the slab's gap, and serve only to compare states. The dipole is the whole cell's, and is positive where its positive end is on top.", "each": [{"state": "Sb in the top atomic layer", "formula": "Ga₈₀SbN₇₉H₁₆", "forms_relaxed_by_dft": 1, "bonded_neighbours_Å": {"Sb6": "Ga2 2.51, Ga26 2.64, Ga27 2.64"}, "bader_charges_e": {"Sb6": -0.39}, "gap_eV": {"r²SCAN+rVV10": 1.78, "HSE06-D3(BJ)": 2.41}, "band_edges_from_the_vacuum_eV": {"r²SCAN+rVV10": {"highest_filled": -5.15, "lowest_empty": -3.37}, "HSE06-D3(BJ)": {"highest_filled": -5.39, "lowest_empty": -2.98}}, "dipole_e_Å": 0.07, "positions_Å": "Ga2 4.77 2.53 19.37; Sb6 4.77 4.69 20.66; Ga26 3.12 5.15 18.64; Ga27 6.41 5.15 18.64"}, {"state": "Sb in the second atomic layer", "formula": "Ga₈₀SbN₇₉H₁₆", "forms_relaxed_by_dft": 1, "bonded_neighbours_Å": {"Sb22": "Ga2 2.54, Ga1 2.54, Ga18 2.71"}, "bader_charges_e": {"Sb22": -0.05}, "gap_eV": {"r²SCAN+rVV10": 1.2, "HSE06-D3(BJ)": 1.69}, "band_edges_from_the_vacuum_eV": {"r²SCAN+rVV10": {"highest_filled": -4.94, "lowest_empty": -3.74}, "HSE06-D3(BJ)": {"highest_filled": -5.13, "lowest_empty": -3.44}}, "dipole_e_Å": 0.03, "positions_Å": "Ga1 1.47 2.76 19.65; Ga2 4.88 2.76 19.65; Ga18 3.18 -0.14 18.69; Sb22 3.18 1.38 20.93"}, {"state": "Sb in the third atomic layer", "formula": "Ga₈₀SbN₇₉H₁₆", "forms_relaxed_by_dft": 1, "bonded_neighbours_Å": {"Sb38": "Ga57 2.39, Ga58 2.39, Ga34 2.42, Ga26 2.50, Ga42 3.10"}, "bader_charges_e": {"Sb38": -0.74}, "gap_eV": {"r²SCAN+rVV10": 1.64, "HSE06-D3(BJ)": 2.29}, "band_edges_from_the_vacuum_eV": {"r²SCAN+rVV10": {"highest_filled": -5.02, "lowest_empty": -3.38}, "HSE06-D3(BJ)": {"highest_filled": -5.25, "lowest_empty": -2.96}}, "dipole_e_Å": 0.07, "positions_Å": "Ga26 3.18 5.23 19.39; Ga34 3.18 2.19 16.67; Sb38 3.18 4.59 16.97; Ga42 3.18 7.68 16.68; Ga57 1.32 5.25 15.62; Ga58 5.04 5.25 15.62"}, {"state": "Sb in the fourth atomic layer", "formula": "Ga₈₀SbN₇₉H₁₆", "forms_relaxed_by_dft": 1, "bonded_neighbours_Å": {"Sb54": "Ga34 2.37, Ga35 2.37, Ga50 2.38, Ga66 2.40, Ga58 3.22"}, "bader_charges_e": {"Sb54": -0.67}, "gap_eV": {"r²SCAN+rVV10": 2.18, "HSE06-D3(BJ)": 2.82}, "band_edges_from_the_vacuum_eV": {"r²SCAN+rVV10": {"highest_filled": -5.43, "lowest_empty": -3.25}, "HSE06-D3(BJ)": {"highest_filled": -5.64, "lowest_empty": -2.82}}, "dipole_e_Å": 0.17, "positions_Å": "Ga34 2.84 2.74 16.89; Ga35 6.69 2.74 16.89; Ga50 4.77 -0.53 15.81; Sb54 4.77 1.86 15.83; Ga58 4.77 5.07 15.81; Ga66 4.77 2.71 13.58"}, {"state": "Sb in the sixth atomic layer", "formula": "Ga₈₀SbN₇₉H₁₆", "forms_relaxed_by_dft": 1, "bonded_neighbours_Å": {"Sb86": "Ga65 2.37, Ga66 2.37, Ga98 2.37, Ga82 2.38, Ga90 3.23"}, "bader_charges_e": {"Sb86": -0.69}, "gap_eV": {"r²SCAN+rVV10": 2.14, "HSE06-D3(BJ)": 2.8}, "band_edges_from_the_vacuum_eV": {"r²SCAN+rVV10": {"highest_filled": -5.4, "lowest_empty": -3.25}, "HSE06-D3(BJ)": {"highest_filled": -5.62, "lowest_empty": -2.82}}, "dipole_e_Å": 0.16, "positions_Å": "Ga65 1.26 2.71 14.16; Ga66 5.10 2.71 14.16; Ga82 3.18 -0.53 13.04; Sb86 3.18 1.85 13.07; Ga90 3.18 5.08 13.05; Ga98 3.18 2.71 10.86"}]}, "notes_on_the_results": {"doubts": ["As DFT relaxed the state “Sb in the second atomic layer”, Sb22–Ga34 parted.", "The slab is bonded otherwise in the state “Sb in the second atomic layer” than in “Sb in the sixth atomic layer” (Sb22–Ga34 parted), so the energy between them includes that rebuilding.", "The slab is bonded otherwise in the state “Sb in the third atomic layer” than in “Sb in the sixth atomic layer” (Sb38–Ga42 formed), so the energy between them includes that rebuilding."]}, "run_times": ["r²SCAN+rVV10 relaxation in our DFT code, with the learned potential PET-MAD choosing the steps, 5 runs (176 atoms): 232 to 1,198 s each on 16 vCPUs (AMD EPYC, Intel Xeon).", "r²SCAN+rVV10 single point in our DFT code, with a search for lower electronic states, 5 runs (176 atoms): 247 to 1,023 s each on 16 vCPUs (AMD EPYC, Intel Xeon).", "rev-vdW-DF2 single point in our DFT code, with a search for lower electronic states, 5 runs (176 atoms): 116 to 389 s each on 16 vCPUs (AMD EPYC, Intel Xeon).", "RPBE single point in our DFT code, with a search for lower electronic states, 5 runs (176 atoms): 133 to 266 s each on 16 vCPUs (AMD EPYC, Intel Xeon).", "HSE06-D3(BJ) single point in our DFT code, with a search for lower electronic states, 4 runs (176 atoms): 32 to 46 s each on one H100.", "ωB97M-V single point in our DFT code, with a search for lower electronic states (176 atoms): 3,478 s on 32 vCPUs (AMD EPYC).", "HSE06-D3(BJ) single point in our DFT code, with a search for lower electronic states (176 atoms): 944 s on 32 vCPUs (AMD EPYC).", "ωB97M-V single point in our DFT code, with a search for lower electronic states, 3 runs (176 atoms): 86 to 93 s each on one H100."]}